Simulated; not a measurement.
{"formula": "CuAuAl2", "space_group": "Pmm2", "property": "plasma frequency and Fermi velocity", "method": {"name": "r²SCAN", "program": "The DFT code and BoltzTraP2 26.3.1", "known_error": "In our tests on 28 metals, its plasma frequencies missed the measured ones by 13% in the median and were mostly too high, most of all in the magnets Fe and FeSn, at 1.7 and 2.6 times the measured."}, "notes": ["BoltzTraP2 interpolated the bands from 1364 irreducible k-points. The sums over the Fermi surface are at 300 K, without spin–orbit coupling. The plasma frequency is Drude's, unscreened. All electrons are taken to have one mean free path λ, which isn't calculated. Correlations that make electrons heavier are left out."], "structure": {"cell": {"a": 3.085, "b": 3.679, "c": 5.242}, "sites": [["Cu", "1a", 0, 0, 0], ["Au", "1d", 0.5, 0.5, 0.294], ["Al", "1a", 0, 0, 0.5158], ["Al", "1d", 0.5, 0.5, 0.8031]], "relaxed_in": "r²SCAN", "starting_structure": "a calculated one from the Alexandria database"}, "values": {"plasma_frequency_eV": 6.3, "rms_fermi_velocity_1e5_m_per_s": 9.54, "resistivity_times_mean_free_path_1e-16_ohm_m2": 12.5, "lowest_plasma_frequency_eV": 5.9, "highest_plasma_frequency_eV": 6.75, "resistivity_times_mean_free_path_along_best_axis_1e-16_ohm_m2": 11.3, "resistivity_times_mean_free_path_along_worst_axis_1e-16_ohm_m2": 13.6}, "ground_state": {"method": "r²SCAN", "program": "dft", "energy_above_hull_meV_per_atom": 135, "magnetic_order": "none"}, "notes_on_the_results": {"notes": ["The plasma frequency is 6.75 eV along b, 6.22 along a and 5.90 along c, with a root mean square of 6.30. On their own k-mesh, these sums have 0.25 states per eV and atom at the Fermi level.", "The resistivity times λ is 11.3 × 10⁻¹⁶ Ω m² along b, 12.9 along a and 13.6 along c, with a harmonic mean of 12.5."]}, "run_times": {"this_property": ["r²SCAN single point with band energies, 4 runs (4 atoms, 720 k-points): from 12 s (bands at 210 k-points) to 30 s (bands at 320 k-points) on 4 vCPUs (Intel Xeon), summing to 85 s.", "r²SCAN single point with band energies (4 atoms, 720 k-points, bands at 1,364 k-points): 11 s on 16 vCPUs (Intel Xeon).", "BoltzTraP2, band interpolation and Boltzmann transport, 3 runs (4 atoms, 5 bands): from 10 s (210 irreducible k-points) to 18 s (1,364 irreducible k-points) on 4 vCPUs (AMD EPYC), summing to 39 s.", "Together these used 11 vCPU-minutes."]}}